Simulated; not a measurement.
{"formula": "MgAl2Se4", "space_group": "P-42m", "property": "band gap under pressure", "method": {"name": "r²SCAN+rVV10, from cells of slightly less and more volume with the shape and atoms relaxed, at 0 K", "program": "dft", "known_error": "In our tests of r²SCAN on nine mostly stiff crystals without moments, the gap's dE/d ln V was on average 1.0 eV from the measured one and its dE/dP 7 meV per GPa, though a soft crystal's error per GPa can be many times that."}, "notes": ["The remaining notes are on the crystal's structure and ground state.", "The gap in r²SCAN+rVV10 is typically 20 to 30% too narrow, by our tests."], "caution": "The crystal's structure or ground state is in some doubt; see the notes after the results.", "structure": {"cell": {"a": 5.445, "c": 5.884}, "sites": [["Mg", "1a", 0, 0, 0], ["Al", "2f", 0.5, 0, 0.5], ["Se", "4n", 0.2681, 0.2681, 0.2553]], "relaxed_in": "r²SCAN+rVV10", "starting_structure": "a calculated one from the Alexandria database"}, "values": {"gap_slope_with_pressure_meV_per_GPa": 97.2, "gap_slope_with_log_volume_eV": -4.38, "least_direct_gap_slope_with_log_volume_eV": -4.26, "hydrostatic_bulk_modulus_GPa": 45.0}, "ground_state": {"method": "r²SCAN+rVV10", "program": "dft", "energy_above_hull_meV_per_atom": 18, "band_gap_eV": 2.7, "magnetic_order": "none"}, "notes_on_the_results": {"notes": ["With 2% less and more volume (steps of 0.02 in ln V), and the shape and atoms relaxed, the pressure changes by +0.94 and −0.86 GPa, which is a bulk modulus of 45.0 GPa. Each 1% of volume changes a by 0.26% and c by 0.48%.", "The r²SCAN+rVV10 gap changes by +87 meV when squeezed and by −88 meV when stretched, so dE/d ln V is −4.38 eV and dE/dP is 97.2 meV per GPa.", "The least direct gap changes by +84 meV when squeezed and by −86 meV when stretched, so its dE/d ln V is −4.26 eV and its dE/dP is 94.6 meV per GPa.", "The remaining notes are on the crystal's structure and ground state.", "The crystal lies 18 meV per atom above another structure of this formula, one built by analogy with a form of ZnAl₂Se₄, in space group I-4."]}, "run_times": {"this_property": ["r²SCAN+rVV10 relaxation in a fixed cell, 5 runs (7 atoms, 250 k-points): from 6 s to 27 s (both of those: 2 steps) on 16 vCPUs, summing to 56 s.", "r²SCAN+rVV10 single point with band energies, 3 runs (7 atoms, 54 k-points): from 7 s (bands at 33 k-points) to 7 s (bands at 29 k-points) on 4 vCPUs (AMD EPYC), summing to 21 s.", "Together these used 16 vCPU-minutes."]}}